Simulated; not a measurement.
{"formula": "C12H8Cl2N4Ni", "space_group": "P2_1/c", "property": "electric field gradients and quadrupole couplings", "method": {"name": "r²SCAN+rVV10", "program": "our DFT code", "known_error": "In our tests on 74 crystals, none a known magnet or with a U, 83 quadrupole couplings lay typically 10% from the measured ones, but small ones can be far off, and in four salts with nearly degenerate d orbitals Fe's Mössbauer splittings were mostly 1.6 to 3 times too large."}, "notes": ["The gradients are for atoms at rest. Vzz is the tensor's principal value of largest size. A coupling is the size of eQVzz/h, for the isotope's tabulated quadrupole moment Q (Stone, IAEA, INDC(NDS)-0833, 2021). A site's number counts its element's sites in the structure's order.", "The gradient at Ni is less sure than the known error says. In our repeats of gradients over 0.3 × 10²¹ V/m² that passed our other checks, our DFT code's and VASP's sizes differed by over a quarter at 17 of 48 sites of Ni and 12 of 44 of Ir, against 4% of all others.", "The gradients are those of the magnetic state, whose order, uneven filling of the orbitals or slight distortion can give a site a gradient or an asymmetry that the structure's symmetry forbids. Where it makes a site's atoms differ, the largest is given. An NQR line leaves out the hyperfine field of that order, which would split it.", "Our tests had no ²H, and no ¹⁴N in a molecule. Where water or a CH₃, NH₃ or NH₄ group turns, a measured coupling is an average, and can be far smaller.", "The remaining notes are on the crystal's structure and ground state.", "Without a U, the gap in r²SCAN+rVV10 of a compound with moments on an open d shell can be several times too narrow.", "r²SCAN+rVV10 can choose the wrong magnetic order, or give one to a crystal that really has none."], "caution": "Some of these results are doubtful; see the notes after them.", "structure": {"cell": {"a": 3.549, "b": 6.923, "c": 25.778, "beta": 90.75}, "sites": [["Ni", "2a", 0, 0, 0], ["C", "4e", -0.0458, 0.1514, 0.5681], ["C", "4e", 0.0024, 0.0349, 0.6112], ["C", "4e", 0.1214, 0.0771, 0.1142], ["C", "4e", 0.1273, 0.119, 0.6575], ["C", "4e", 0.1838, 0.1816, 0.1593], ["C", "4e", 0.2045, -0.002, 0.7011], ["N", "4e", 0.0164, 0.1579, 0.069], ["N", "4e", 0.2734, 0.6083, 0.2344], ["H", "4e", 0.1383, 0.5904, 0.9685], ["H", "4e", -0.053, 0.6182, 0.108], ["H", "4e", 0.1665, 0.5773, 0.6135], ["H", "4e", 0.2777, 0.1114, 0.1946], ["Cl", "4e", 0.4858, 0.2042, 0.9669]], "relaxed_in": "r²SCAN+rVV10", "starting_structure": "a measured one from the Crystallography Open Database"}, "values": {"sites": {"Ni": {"Vzz_1e21_V_per_m2": -5.92, "asymmetry": 0.45, "isotope": "61Ni", "quadrupole_coupling_size_MHz": 23.2, "highest_NQR_line_MHz": 12.0}, "C1": {"Vzz_1e21_V_per_m2": 3.28, "asymmetry": 0.84}, "C2": {"Vzz_1e21_V_per_m2": 3.01, "asymmetry": 0.24}, "C3": {"Vzz_1e21_V_per_m2": 3.04, "asymmetry": 0.85}, "C4": {"Vzz_1e21_V_per_m2": -2.51, "asymmetry": 0.62}, "C5": {"Vzz_1e21_V_per_m2": 3.22, "asymmetry": 0.34}, "C6": {"Vzz_1e21_V_per_m2": -3.49, "asymmetry": 0.07}, "N1": {"Vzz_1e21_V_per_m2": -6.88, "asymmetry": 0.3, "isotope": "14N", "quadrupole_coupling_size_MHz": 3.4, "highest_NQR_line_MHz": 2.8}, "N2": {"Vzz_1e21_V_per_m2": -8.47, "asymmetry": 0.02, "isotope": "14N", "quadrupole_coupling_size_MHz": 4.18, "highest_NQR_line_MHz": 3.16}, "H1": {"Vzz_1e21_V_per_m2": 2.79, "asymmetry": 0.06, "isotope": "2H", "quadrupole_coupling_size_MHz": 0.193, "highest_NQR_line_MHz": 0.148}, "H2": {"Vzz_1e21_V_per_m2": 2.88, "asymmetry": 0.06, "isotope": "2H", "quadrupole_coupling_size_MHz": 0.199, "highest_NQR_line_MHz": 0.152}, "H3": {"Vzz_1e21_V_per_m2": 2.86, "asymmetry": 0.07, "isotope": "2H", "quadrupole_coupling_size_MHz": 0.197, "highest_NQR_line_MHz": 0.152}, "H4": {"Vzz_1e21_V_per_m2": 2.79, "asymmetry": 0.07, "isotope": "2H", "quadrupole_coupling_size_MHz": 0.193, "highest_NQR_line_MHz": 0.148}, "Cl": {"Vzz_1e21_V_per_m2": -9.11, "asymmetry": 0.41, "Vzz_axis": "at 90° to its shortest bond (to Ni)", "isotope": "35Cl", "quadrupole_coupling_size_MHz": 18.0, "highest_NQR_line_MHz": 9.25}}}, "ground_state": {"method": "r²SCAN+rVV10", "program": "our DFT code", "energy_above_hull_meV_per_atom": 280, "magnetic_order": "ferromagnetic", "kind_of_order_is_decided_in_this_method": false}, "notes_on_the_results": {"notes": ["By Löwdin's projections, Cl's p orbital along the axis of Vzz holds 1.95 electrons, and the two across it 1.83 each on average. These counts move charge from anions to cations, so they compare only between sites with like neighbours, and to about 0.03 electron. In our tests an imbalance of under 0.2 electron followed the gradient poorly.", "Where the asymmetry is near 1, Vzz's sign and axis say little.", "The remaining notes are on the crystal's structure and ground state.", "Its volume ends 7% smaller than in the measured structure from which it began. The calculation leaves out thermal and zero-point expansion.", "The magnetic order is undecided, since the lowest states are too close to rank with confidence."]}, "run_times": {"this_property": ["Our DFT code, r²SCAN+rVV10 single point with electric field gradients (54 atoms, 64 k-points, spin-polarised): 57 s on 16 vCPUs (AMD EPYC).", "Our DFT code, r²SCAN+rVV10 single point (54 atoms, 64 k-points, spin-polarised): 89 s on 16 vCPUs (AMD EPYC).", "Together these used 39 vCPU-minutes."]}}